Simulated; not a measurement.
{"material": "amorphous SiO₂/largely crystalline HfO₂ with an oxide layer of 75% In and 25% Ta", "family": "dipole layers between amorphous silica and largely crystalline hafnia", "design": {"dopant": "Ta", "codopant": "In", "share": 75}, "added_cations_1e14_per_cm2": {"In": 5.44, "Ta": 1.81}, "method": "Learned potentials made this structure. NEP89 quenched the two films, and PET-MAD relaxed them, and then, with every mass set to 25 u, melted the middle of the stack at 5000 K, held it at 3200 K for 4.5 ps, cooled it to 1400 K in 9 ps and then to 100 K, and relaxed it. r²SCAN at 500 eV (PAW, Γ point, dipole correction) then relaxed it for up to 12 steps, towards 0.12 eV/Å. Atoms tagged 0 stayed where the potentials put them, and those tagged 2 moved as one body. The undoped stacks' and crystalline oxides' values were calculated beforehand in the DFT code, with the same PAW files. A threshold shift is the vacuum step of a blank, which is the same stack with a layer of HfO₂, less this stack's.", "check_against_measurements": "This method missed its check: for six elements, differences between mean shifts were 0.32 V off, where 0.25 was allowed and predicting no change gives 0.44. That supports a large change's direction, and not its size. The other quantities are unchecked. No measured shift was compared for In.", "limits": "There is no silicon channel, gate metal or fixed charge, and the layer was put at the interface by hand. The potentials have no explicit long-range electrostatics. PET-MAD's energies favour large dipoles more than r²SCAN's do, so it probably exaggerates differences between layers. The slab's free faces can set its gap. The melt's height is fixed by an assumed volume for each oxide, which the added thickness mostly repeats.", "note": "This is one small glass. Its step scatters from glass to glass by 0.6 to 1.2 V, depending on the layer, so only the mean of many is a prediction. A state's shares are as the DFT code divides it among the atoms, and another division would give other shares.", "zero_of_the_shifts": "The blank only adds HfO₂ to HfO₂, which should shift nothing, yet its vacuum step lies 0.26 ± 0.05 V from that of the stack with no layer, for an unknown cause. So the zero of these shifts is unsure by about that much, and those from the blank were mostly more negative than the measured ones. This layer's mean shift is negative from the blank and positive from the stack with no layer, so the calculation doesn't show which way it moves a threshold.", "threshold_shift_of_all_cells_V": {"mean": -0.159, "standard_error": 0.066, "cells": 127, "mean_from_the_stack_with_no_layer": 0.106}, "r2SCAN": {"vacuum_step_hafnia_less_silica_eV": -0.839, "slab_gap_eV": 2.411, "highest_filled_state_shares": {"O": 0.95, "Si": 0.0, "Hf": 0.05, "Ta": 0.0, "In": 0.0}, "lowest_empty_state_shares": {"O": 0.53, "Si": 0.03, "Hf": 0.04, "Ta": 0.02, "In": 0.39}, "threshold_shift_V": -0.732, "largest_force_left_eV_per_angstrom": 0.11, "dopants": {"In": {"effective_coordination_number": 4.53, "oxygen_bond_angstrom": 2.105, "share_of_its_oxygens_on_Si": 0.52, "share_of_its_oxygens_on_Hf": 0.61}, "Ta": {"effective_coordination_number": 5.18, "oxygen_bond_angstrom": 1.954, "share_of_its_oxygens_on_Si": 0.17, "share_of_its_oxygens_on_Hf": 0.83}}, "Si_O_Si_bridges": 42, "oxygens_on_one_Si": 13, "O_O_bonds": 0}, "structure_from_the_learned_potentials": {"cell_angstrom": [10.5, 10.5, 29.0], "elements": "O Si Si O O Si Si O O Si O O O O O O Si Si O O O O O Si O O O O O Si O O Si Si Si O O O O O Si O Si O O Si O Si O O O O O O Si Si Si O Si O Si O O O O O Si Si Si O O O O O O O Hf O O Hf Hf O Hf O Hf O O Hf O O O Hf O O Hf O Hf O O Hf O O O O Hf O O O Hf Hf O O O Hf O Hf O Hf O O O Hf O Hf O Hf O O O Hf O O Hf O O Hf O Hf O O O Hf O O O Ta O O In O In O O O O O In O O In In O In O O Ta", "tags": "0111011010010010000011001111000001011000110100110100011000110100110110001221211212112121121222211112112222122112222121112112211212111221221121221111111111111111111111", "positions_angstrom": [[3.617, 1.126, 7.262], [8.555, 1.965, 15.231], [6.251, 1.648, 13.726], [5.62, 1.774, 12.259], [2.63, 7.328, 5.435], [7.099, 5.64, 11.509], [1.521, 1.439, 10.709], [6.095, 4.151, 5.672], [7.282, 6.727, 12.706], [1.507, 3.139, 6.058], [9.418, 0.23, 5.889], [1.878, 8.308, 9.83], [2.141, 4.634, 5.819], [0.182, 6.115, 5.881], [5.955, 2.965, 10.076], [10.441, 2.784, 5.726], [6.279, 2.517, 5.863], [1.749, 6.162, 6.211], [7.219, 9.412, 6.741], [8.988, 1.961, 7.812], [1.984, 10.499, 11.322], [7.837, 2.022, 13.761], [2.459, 2.173, 5.161], [8.832, 9.543, 6.842], [6.709, 4.229, 12.184], [4.684, 8.171, 11.174], [8.364, 8.095, 10.184], [5.43, 2.766, 14.611], [9.32, 8.074, 6.446], [2.61, 7.685, 8.531], [4.846, 8.746, 6.202], [6.202, 2.205, 7.461], [6.778, 5.261, 6.663], [8.602, 9.549, 10.95], [9.443, 6.507, 6.817], [0.28, 1.303, 9.661], [4.885, 9.178, 16.408], [1.699, 2.822, 7.653], [9.465, 6.393, 8.449], [7.808, 2.2, 5.411], [0.477, 6.61, 12.701], [5.917, 6.115, 10.479], [3.26, 8.761, 5.979], [10.479, 6.753, 11.1], [5.09, 1.649, 5.146], [9.194, 1.832, 6.187], [2.816, 1.813, 9.804], [1.26, 9.076, 11.136], [9.324, 9.931, 8.34], [8.382, 5.449, 10.572], [3.969, 6.852, 8.845], [2.619, 8.9, 7.456], [6.53, 4.688, 8.163], [1.637, 8.084, 12.384], [5.528, 3.261, 11.593], [3.077, 2.262, 8.289], [6.088, 8.315, 7.108], [6.265, 6.781, 6.618], [9.235, 6.712, 10.03], [1.195, 2.481, 11.865], [3.602, 1.123, 5.631], [4.149, 4.005, 12.044], [8.343, 5.433, 6.318], [1.749, 6.509, 7.819], [8.339, 0.523, 10.231], [1.889, 5.672, 12.894], [5.746, 3.326, 8.54], [9.362, 0.909, 9.016], [5.195, 7.396, 9.804], [5.972, 8.356, 8.741], [3.092, 10.142, 5.128], [4.138, 3.494, 8.389], [4.743, 5.129, 15.35], [0.282, 7.878, 21.848], [0.331, 9.629, 23.803], [4.531, 3.097, 17.144], [1.697, 9.627, 22.328], [9.908, 2.864, 15.149], [1.373, 7.88, 17.963], [6.946, 2.62, 22.347], [0.292, 1.041, 19.626], [5.535, 0.875, 21.858], [0.684, 3.803, 16.572], [4.206, 2.939, 19.817], [9.538, 4.372, 23.439], [8.601, 0.427, 15.698], [8.39, 9.625, 23.868], [8.166, 6.123, 17.866], [6.766, 6.079, 20.232], [8.057, 4.37, 22.06], [4.382, 5.862, 19.477], [6.946, 6.122, 22.346], [3.133, 9.625, 23.862], [8.392, 6.125, 23.868], [1.697, 2.626, 22.325], [3.139, 0.44, 17.947], [3.054, 2.43, 18.396], [9.791, 4.616, 17.886], [9.242, 7.201, 16.468], [6.949, 9.622, 22.342], [1.29, 9.792, 20.162], [3.796, 8.324, 19.02], [5.576, 2.621, 23.819], [5.53, 4.37, 21.86], [1.696, 6.127, 22.328], [2.812, 7.878, 22.044], [9.563, 2.615, 19.914], [8.06, 7.872, 22.055], [9.536, 7.874, 23.438], [2.722, 6.306, 18.554], [3.576, 7.014, 16.817], [5.532, 7.866, 21.859], [8.39, 2.62, 23.872], [9.538, 0.874, 23.437], [5.577, 6.119, 23.819], [5.366, 7.056, 15.883], [0.28, 4.376, 21.847], [7.416, 0.73, 19.517], [6.669, 9.484, 20.184], [0.922, 2.125, 17.809], [0.333, 2.627, 23.804], [0.292, 4.144, 19.7], [1.644, 2.647, 20.173], [4.279, 4.375, 23.44], [5.575, 9.623, 23.809], [0.671, 7.544, 15.977], [6.454, 7.403, 17.779], [2.814, 0.875, 22.042], [6.872, 2.591, 20.201], [4.279, 7.874, 23.44], [7.026, 8.215, 15.061], [9.894, 5.317, 13.207], [5.678, 4.228, 19.814], [2.81, 4.379, 22.044], [0.332, 6.125, 23.805], [6.846, 9.996, 16.078], [0.285, 0.88, 21.846], [4.28, 0.874, 23.439], [4.679, 7.554, 13.95], [9.112, 6.97, 19.283], [8.063, 0.873, 22.052], [5.643, 7.718, 19.684], [3.134, 2.626, 23.855], [3.133, 6.128, 23.86], [6.007, 0.176, 14.359], [6.005, 3.886, 16.296], [1.353, 6.07, 20.106], [6.631, 0.46, 17.78], [6.189, 8.624, 13.012], [1.931, 3.312, 14.871], [0.481, 3.594, 13.331], [7.522, 2.74, 16.226], [6.651, 4.554, 18.015], [7.125, 5.606, 15.803], [7.698, 9.637, 12.255], [10.204, 9.461, 11.227], [8.476, 6.594, 14.467], [9.211, 10.433, 19.2], [1.11, 5.681, 15.958], [3.659, 3.912, 14.035], [3.424, 7.017, 12.44], [2.01, 9.095, 15.846], [0.14, 8.146, 19.728], [2.067, 4.365, 18.13], [10.372, 7.537, 13.989], [3.207, 9.177, 17.309]]}, "structure_after_r2SCAN": {"cell_angstrom": [10.5, 10.5, 29.0], "elements": "O Si Si O O Si Si O O Si O O O O O O Si Si O O O O O Si O O O O O Si O O Si Si Si O O O O O Si O Si O O Si O Si O O O O O O Si Si Si O Si O Si O O O O O Si Si Si O O O O O O O Hf O O Hf Hf O Hf O Hf O O Hf O O O Hf O O Hf O Hf O O Hf O O O O Hf O O O Hf Hf O O O Hf O Hf O Hf O O O Hf O Hf O Hf O O O Hf O O Hf O O Hf O Hf O O O Hf O O O Ta O O In O In O O O O O In O O In In O In O O Ta", "tags": "0111011010010010000011001111000001011000110100110100011000110100110110001221211212112121121222211112112222122112222121112112211212111221221121221111111111111111111111", "positions_angstrom": [[3.617, 1.126, 7.262], [8.635, 1.623, 15.073], [6.321, 1.344, 13.589], [5.696, 1.555, 12.132], [2.63, 7.328, 5.435], [7.086, 5.514, 11.451], [1.554, 1.356, 10.678], [6.095, 4.151, 5.672], [7.326, 6.578, 12.651], [1.507, 3.139, 6.058], [9.418, 0.23, 5.889], [1.857, 8.288, 9.816], [2.141, 4.634, 5.819], [0.182, 6.115, 5.881], [6.005, 2.872, 10.029], [10.441, 2.784, 5.726], [6.279, 2.517, 5.863], [1.749, 6.162, 6.211], [7.219, 9.412, 6.741], [8.988, 1.961, 7.812], [2.009, 10.432, 11.334], [7.906, 1.706, 13.614], [2.459, 2.173, 5.161], [8.832, 9.543, 6.842], [6.72, 4.097, 12.131], [4.688, 8.107, 11.184], [8.372, 8.055, 10.182], [5.52, 2.461, 14.49], [9.32, 8.074, 6.446], [2.61, 7.685, 8.531], [4.846, 8.746, 6.202], [6.202, 2.205, 7.461], [6.778, 5.261, 6.663], [8.62, 9.505, 10.957], [9.443, 6.507, 6.817], [0.315, 1.229, 9.628], [4.955, 8.827, 16.335], [1.699, 2.822, 7.653], [9.465, 6.393, 8.449], [7.808, 2.2, 5.411], [0.473, 6.46, 12.637], [5.889, 6.05, 10.46], [3.26, 8.761, 5.979], [10.471, 6.663, 11.063], [5.09, 1.649, 5.146], [9.194, 1.832, 6.187], [2.848, 1.736, 9.777], [1.273, 9.014, 11.156], [9.324, 9.931, 8.34], [8.357, 5.372, 10.494], [3.969, 6.852, 8.845], [2.619, 8.9, 7.456], [6.53, 4.688, 8.163], [1.657, 7.967, 12.354], [5.573, 3.077, 11.555], [3.077, 2.262, 8.289], [6.088, 8.315, 7.108], [6.265, 6.781, 6.618], [9.215, 6.659, 10.021], [1.228, 2.422, 11.798], [3.602, 1.123, 5.631], [4.172, 3.762, 12.005], [8.343, 5.433, 6.318], [1.749, 6.509, 7.819], [8.375, 0.495, 10.257], [1.876, 5.53, 12.802], [5.746, 3.326, 8.54], [9.368, 0.899, 9.021], [5.202, 7.369, 9.799], [5.972, 8.356, 8.741], [3.092, 10.142, 5.128], [4.138, 3.494, 8.389], [4.844, 4.797, 15.27], [0.416, 7.424, 21.732], [0.465, 9.176, 23.687], [4.618, 2.726, 17.017], [1.831, 9.174, 22.212], [9.977, 2.54, 15.011], [1.482, 7.469, 17.87], [7.08, 2.167, 22.23], [0.414, 0.596, 19.509], [5.668, 0.422, 21.742], [0.747, 3.429, 16.486], [4.309, 2.499, 19.698], [9.672, 3.918, 23.322], [8.656, 0.083, 15.537], [8.524, 9.172, 23.752], [8.242, 5.728, 17.818], [6.9, 5.639, 20.093], [8.191, 3.917, 21.944], [4.495, 5.436, 19.389], [7.08, 5.668, 22.23], [3.266, 9.172, 23.746], [8.526, 5.671, 23.752], [1.831, 2.173, 22.209], [3.171, 0.042, 17.863], [3.156, 2.045, 18.274], [9.865, 4.205, 17.807], [9.294, 6.852, 16.429], [7.083, 9.169, 22.226], [1.411, 9.355, 20.046], [3.901, 7.898, 18.92], [5.71, 2.167, 23.703], [5.664, 3.917, 21.744], [1.83, 5.674, 22.212], [2.946, 7.424, 21.928], [9.681, 2.161, 19.844], [8.194, 7.419, 21.939], [9.67, 7.42, 23.322], [2.846, 5.892, 18.461], [3.655, 6.629, 16.712], [5.666, 7.413, 21.743], [8.524, 2.167, 23.756], [9.672, 0.421, 23.321], [5.71, 5.666, 23.703], [5.442, 6.722, 15.807], [0.414, 3.923, 21.731], [7.533, 0.298, 19.45], [6.804, 9.032, 20.073], [0.987, 1.761, 17.705], [0.467, 2.173, 23.688], [0.392, 3.69, 19.598], [1.768, 2.212, 20.046], [4.413, 3.921, 23.324], [5.709, 9.17, 23.693], [0.714, 7.196, 15.918], [6.531, 7.009, 17.69], [2.948, 0.422, 21.926], [6.99, 2.168, 20.091], [4.413, 7.42, 23.324], [7.098, 7.92, 15.004], [9.888, 5.143, 13.098], [5.784, 3.777, 19.703], [2.944, 3.926, 21.928], [0.466, 5.671, 23.689], [6.888, 9.693, 15.988], [0.419, 0.427, 21.73], [4.414, 0.42, 23.323], [4.741, 7.279, 13.898], [9.224, 6.551, 19.213], [8.197, 0.42, 21.936], [5.741, 7.281, 19.592], [3.267, 2.173, 23.739], [3.267, 5.674, 23.744], [6.016, -0.102, 14.271], [6.104, 3.537, 16.187], [1.472, 5.63, 19.989], [6.728, 0.102, 17.714], [6.214, 8.429, 12.965], [1.996, 3.009, 14.781], [0.544, 3.48, 13.305], [7.609, 2.38, 16.086], [6.759, 4.133, 17.916], [7.214, 5.257, 15.723], [7.677, 9.551, 12.237], [10.215, 9.393, 11.262], [8.519, 6.334, 14.41], [9.321, 10.021, 19.055], [1.112, 5.326, 15.833], [3.736, 3.597, 13.992], [3.423, 6.875, 12.41], [2.079, 8.72, 15.766], [0.267, 7.701, 19.636], [2.185, 3.968, 17.98], [10.397, 7.344, 13.948], [3.268, 8.78, 17.232]]}, "run_times": ["melt and quench of 2 cells with the learned potential PET-MAD, 64 runs (166 atoms): 2,047 to 6,101 s each on 4 vCPUs (AMD EPYC, Intel Xeon).", "r²SCAN relaxation, 128 runs (166 atoms): 127 to 1,337 s each on 16 vCPUs (AMD EPYC, Intel Xeon).", "HSE06 single point, 4 runs (166 atoms): 655 to 1,292 s each on 16 vCPUs (AMD EPYC, Intel Xeon)."]}